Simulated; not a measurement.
{"formula": "La3CuSnS7", "space_group": "P6_3", "property": "vacancy", "of": {"defect": "S vacancy", "site": ["S", "6c", 0.0917, 0.5743, 0.2602], "charge": 0}, "method": {"name": "r²SCAN supercell, relaxed in a fixed cell", "program": "dft", "known_error": "In 25 pure metals the vacancy's energy was 0.3 eV from the measured one on average and up to 1.1 eV off, and five vacancies other than O's in compounds with a gap were 0.2 to 1.1 eV too low; no alloy or metallic compound was checked, and of magnetic compounds only two oxides, whose O vacancies were 0.3 and 0.9 eV too high."}, "notes": ["It is in a supercell of 72 atoms that repeats every 10.3 Å.", "In the compound the chemical potential of S is at most its element's, and wherever it is lower, the vacancy costs less by as much.", "Only the neutral defect was calculated, though in a crystal with a gap a charged one may cost less.", "An element's sites are numbered in the order in which the structure lists them.", "The values leave out spin–orbit coupling.", "The remaining notes are on the crystal's structure and ground state.", "r²SCAN puts Cu's and Ag's filled d levels too high, so such a compound's gap is typically 0.6 to 1.1 eV too narrow, and can close."], "structure": {"cell": {"a": 10.334, "c": 6.137}, "sites": [["La", "6c", 0.1352, 0.3569, 0], ["Cu", "2a", 0, 0, 0.0492], ["Sn", "2b", "1/3", "2/3", 0.4246], ["S", "2b", "1/3", "2/3", 0.8091], ["S", "6c", 0.0917, 0.5743, 0.2602], ["S", "6c", 0.0962, 0.2489, 0.5345]], "relaxed_in": "r²SCAN", "starting_structure": "a calculated one from the Materials Project"}, "values": {"formation_energy_with_its_atom_put_in_its_element_eV": 1.65, "the_same_with_no_atom_moved_eV": 2.48, "element_as": "orthorhombic S₈ (space group Fddd)", "change_of_net_moment_muB": 0.0}, "ground_state": {"method": "r²SCAN", "program": "dft", "energy_above_hull_meV_per_atom": 0, "magnetic_order": "none"}, "notes_on_the_results": {"notes": ["Of the sites that DFT relaxed, the cheapest is S2.", "Relaxing moves the nearest atom, Sn, by 0.49 Å inwards.", "The crystal's gap in r²SCAN is 2.11 eV, and the vacancy leaves no level deep in it, and no free electrons or holes. Its filled levels lie in the valence band or near it, so any electrons that it frees lie that low, which doesn't rule out a deep donor.", "A learned potential (PET-OMat) gave DFT its first guesses, and found no other low minimum by pushing the atoms around this vacancy. From the undistorted crystal, DFT reached the same energy. Also relaxed: S1, 0.05 eV higher (its largest move is Sn's 0.47 Å). A further site was relaxed only with that potential, which puts S3 higher, though it can misrank them."]}, "run_times": {"this_property": ["The learned potential PET-OMat, relaxations of a supercell with a vacancy (71 atoms, 3 defect positions): 49 s on 16 vCPUs (AMD EPYC).", "r²SCAN relaxation in a fixed cell, 5 runs (4 k-points): from 20 s (71 atoms, 6 steps) to 41 s (71 atoms, 8 steps) on 16 vCPUs (AMD EPYC), summing to 2.5 min.", "r²SCAN single point, 11 runs (71 atoms): from 18 s (4 k-points) to 63 s (18 k-points) on 16 vCPUs (AMD EPYC), summing to 6.0 min.", "r²SCAN single point, 3 runs: from 13 s (24 atoms, 12 k-points) to 34 s (71 atoms, 4 k-points) on 4 vCPUs (AMD EPYC), summing to 76 s.", "Together these used 2.6 vCPU-hours.", "Its runs, timed or not, include those on the perfect crystal, but not any shared ones behind its element's energy."]}}